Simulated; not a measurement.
{"formula": "Ag3Sn", "space_group": "Pmmn", "property": "surface energy and work function", "of": {"face": "(1 0 0)", "termination": "Ag3Sn, with Ag3Sn at 2.40 Å beneath it as cut"}, "method": {"name": "r²SCAN on a slab", "program": "dft", "known_error": "In our r²SCAN tests, work functions were 0.2 eV too low on average and up to 0.7 (37 faces of 16 crystals), and five elements' mean surface energies within 21% of measurement; compounds' are untested."}, "notes": ["The surface stress is rough: in our test on one face of a metal, it went from 0.8 to 1.9 N/m with the mesh and the thickness.", "The cut breaks 19.1 Ag–Ag (2.94 to 2.96 Å) and 19.1 Ag–Sn (2.97 to 2.99 Å) bonds per nm², for the two new faces together.", "The slab is bare and stoichiometric. A learned potential (PET-OMat) chose its cut and starting positions, from which r²SCAN relaxed it. A reconstruction may have been missed, and no other thickness was tried.", "The values leave out spin–orbit coupling.", "The remaining notes are on the crystal's structure and ground state.", "r²SCAN puts grey tin, the reference for Sn, about 0.1 eV per atom too far below white tin, the metal (against the real difference in Mehl et al., arXiv:2010.07168). So a metal's formation energy can be about 0.1 eV too high for each Sn atom, as our fit to measured intermetallics also finds, with a wide scatter. That changes its energy above the hull only where elemental Sn is a competing phase."], "values": {"surface_energy_J_per_m2": 0.71, "work_function_eV": 4.52, "tensile_surface_stress_averaged_over_directions_N_per_m": 2.7, "outer_atoms_move_out_from_slab_middle_A": {"Ag": 0.01, "Sn": 0.15}}, "structure": {"origin_choice": 2, "cell": {"a": 4.802, "b": 6.005, "c": 5.22}, "sites": [["Ag", "2a", 0.25, 0.25, 0.1736], ["Ag", "4e", 0.25, 0.0004, 0.6623], ["Sn", "2b", 0.25, 0.75, 0.1676]], "relaxed_in": "r²SCAN", "starting_structure": "a measured one from the Crystallography Open Database", "slab": {"atoms": 24, "thickness_A": 14.4, "surface_cell": {"a": 5.22, "b": 6.0, "gamma": 90.0}}}, "ground_state": {"method": "r²SCAN", "program": "dft", "energy_above_hull_meV_per_atom": 19, "magnetic_order": "none"}, "run_times": {"this_property": ["The learned potential PET-OMat, first guess at the structure, which DFT may not use (8 atoms): 10 s on 4 vCPUs (AMD EPYC).", "The learned potential PET-OMat, screening and relaxations of candidate slabs, 3 runs (at most 112 atoms): from 12 s (1 face) to 87 s (12 faces) on 16 vCPUs (AMD EPYC), summing to 2.2 min.", "r²SCAN relaxation in a fixed cell, 6 runs (cell with vacuum): from 1.8 min (24 atoms, 42 k-points, 3 steps) to 34 min (48 atoms, 32 k-points, 4 steps) on 16 vCPUs, summing to 51 min.", "r²SCAN single point, 10 runs: from 9 s (8 atoms, 1,386 k-points) to 13 min (48 atoms, 72 k-points, cell with vacuum) on 16 vCPUs, summing to 28 min.", "Together these used 22 vCPU-hours.", "These runs were for 6 cuts of its faces together."]}}